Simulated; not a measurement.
{"formula": "AgGa5Al6", "space_group": "C2/m", "property": "relaxed structure and formation energy", "method": {"name": "r²SCAN", "program": "dft", "known_error": "On alloys and other crystals with few anions or none in our tests, it missed measured formation enthalpies by 0.05 eV per atom and volumes by 1.5% on average. Its competing phases and elements may have used any of our builds. Put on one zero, their energies agreed within 0.13 meV per atom in nine of ten, but about one magnetic run in fifty ended in another state."}, "notes": ["A learned potential took the relaxation's first steps, and DFT finished it. No distortion of lower symmetry was looked for, except any that an order of spins or orbitals brings, so the crystal may be unstable against one.", "The hull is built from a list of measured and predicted phases of these elements, in the same method. Most of those were relaxed by a learned potential and then loosely by DFT, which in a few left the potential's cell as it was.", "In our tests the cohesive energies of 22 transition metals missed by 0.4 eV per atom on average, and a compound carries its elements' errors in proportion.", "The states at the Fermi level are averaged over about 0.1 eV.", "A label such as Ga1 counts that element's sites, in the structure's order.", "The formation energy is relative to fcc Ag, α-Ga and fcc Al.", "Our list of phases has no other structure of this formula, so none was compared."], "structure": {"cell": {"a": 9.266, "b": 8.723, "c": 4.993, "beta": 100.35}, "sites": [["Ag", "2a", 0, 0, 0], ["Ga", "2d", 0, 0.5, 0.5], ["Ga", "4g", 0, 0.3317, 0], ["Ga", "4h", 0, 0.1653, 0.5], ["Al", "4i", 0.2522, 0, 0.7571], ["Al", "8j", 0.25, 0.1657, 0.2544]], "relaxed_in": "r²SCAN", "before_relaxation": {"source": "a calculated one from the Alexandria database", "space_group": "C2/m", "cell": {"a": 9.305, "b": 8.73, "c": 5.195, "beta": 99.28}, "sites": [["Ag", "2a", 0, 0, 0], ["Ga", "2d", 0, 0.5, 0.5], ["Ga", "4g", 0, 0.3336, 0], ["Ga", "4h", 0, 0.1677, 0.5], ["Al", "4i", 0.2509, 0, 0.7555], ["Al", "8j", 0.2488, 0.1658, 0.254]]}}, "values": {"formation_energy_eV_per_atom": 0.083, "energy_above_hull_meV_per_atom": 90, "cohesive_energy_eV_per_atom": 3.14, "band_gap_eV": 0.0, "states_at_fermi_level_per_eV_per_atom": 0.35, "unenhanced_sommerfeld_coefficient_mJ_per_K2_per_mol_of_atoms": 0.83, "density_g_per_cm3": 5.17, "volume_Å3_per_atom": 16.54, "magnetic_order": "none", "dimensions_of_bonding": 3, "is_polar": false, "nearest_neighbours_Å": {"Ga–Al": 2.81, "Ag–Al": 2.82}, "neighbours": {"Ag": "6 Al (2 at 2.82 and 4 at 2.83 Å) and 6 Ga (4 at 2.88 and 2 at 2.89 Å) [cuboctahedron]", "Ga1": "6 Al at 2.82 Å and 6 Ga (4 at 2.90 and 2 at 2.92 Å) [cuboctahedron]", "Ga2": "6 Al (2 at 2.81 and 4 at 2.83 Å), 5 Ga (2 at 2.89, 2 at 2.90 and 1 at 2.94 Å) and 1 Ag at 2.89 Å [cuboctahedron]", "Ga3": "6 Al (2 at 2.81, 2 at 2.83 and 2 at 2.85 Å), 2 Ag at 2.88 Å and 4 Ga (1 at 2.88, 2 at 2.89 and 1 at 2.92 Å) [cuboctahedron]", "Al1": "5 Ga (2 at 2.81, 1 at 2.82 and 2 at 2.85 Å), 1 Ag at 2.82 Å and 6 Al (2 at 2.88, 2 at 2.89 and 2 at 2.92 Å) [cuboctahedron]", "Al2": "5 Ga (1 at 2.81, 1 at 2.82 and 3 at 2.83 Å), 1 Ag at 2.83 Å and 6 Al at 2.86 to 2.94 Å [cuboctahedron]"}, "lowest_mixture_of_other_formulas": [{"formula": "Al", "share_of_atoms": 0.417}, {"formula": "Ga", "share_of_atoms": 0.417}, {"formula": "AgAl", "space_group": "Pmmn", "share_of_atoms": 0.167, "formation_energy_eV_per_atom": -0.043, "structure_is_from": "Alexandria"}], "energy_above_that_mixture_meV_per_atom": 90}, "notes_on_the_results": {"notes": ["No moments survive from a start with parallel spins."]}, "run_times": {"relaxation_and_ground_state": ["The learned potential PET-MAD, first guess at the structure, which DFT may not use (12 atoms): 16 s on 4 vCPUs (AMD EPYC).", "r²SCAN single point, 2 runs (12 atoms): 15 s (48 k-points, spin-polarised) and 15 s (180 k-points, light settings) on 4 vCPUs (AMD EPYC).", "r²SCAN single point, 2 runs (12 atoms): 7 s (180 k-points, spin-polarised, light settings) and 9 s (500 k-points) on 16 vCPUs (AMD EPYC).", "r²SCAN relaxation, 2 runs (12 atoms): 14 s (196 k-points, 9 steps) and 22 s (500 k-points, 6 steps) on 16 vCPUs (AMD EPYC).", "r²SCAN single point with band energies (12 atoms, 252 k-points, bands at 320 k-points): 12 s on 16 vCPUs (AMD EPYC).", "Together these used 20 vCPU-minutes."]}}